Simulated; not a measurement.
{"formula": "ZrCoSb", "space_group": "F-43m", "property": "the elastic constants, and the bulk, shear and Young's moduli", "method": {"name": "small strains, starting from the crystal as relaxed in revPBE", "program": "our DFT code", "run_in": "revPBE", "as_run": ["Our DFT code strained the relaxed crystal, in revPBE."], "in_general": "The cell is strained slightly along each independent direction, its atoms are relaxed, and the elastic constants are read from the stresses, in the ground state's own method and magnetic order. The moduli are Hill's means for a dense polycrystal at 0 K. They say how a perfect crystal gives at first, and nothing of when it yields or breaks. Our DFT code, VASP or ABINIT gives the forces and stresses, and our own scripts fit the constants to them. Outside our DFT code they also relax the atoms, and they correct VASP's stress for its cutoff."}, "notes": ["Our DFT code strained the relaxed crystal, in revPBE."], "structure": {"cell": {"a": 6.128}, "sites": [["Zr", "4a", 0, 0, 0], ["Co", "4c", 0.25, 0.25, 0.25], ["Sb", "4b", 0.5, 0.5, 0.5]], "relaxed_in": "revPBE", "starting_structure": "a calculated one from the Open Quantum Materials Database"}, "values": {"bulk_modulus_in_GPa": 130, "shear_modulus_in_GPa": 76, "Young's_modulus_in_GPa": 191}, "notes_on_the_results": {"notes": ["Elastic constants in GPa (atoms relaxed under strains of about 1%): C₁₁ = 256, C₁₂ = 66.6, C₄₄ = 65.5.", "A polycrystal, by Hill's mean: bulk modulus 130 GPa, shear modulus 75.9 GPa, Young's modulus 191 GPa, Poisson's ratio 0.26."]}, "run_times": {"this_calculation": ["Our DFT code, revPBE relaxation in a fixed cell for the elastic constants, 2 runs (3 atoms, 7×7×7 k-mesh, 3 steps): 5 to 8 s each on 4 vCPUs."]}}